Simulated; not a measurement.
{"formula": "ZrTe", "space_group": "P4/nmm", "property": "plasma frequency and Fermi velocity", "method": {"name": "r²SCAN+rVV10", "program": "The DFT code and BoltzTraP2 26.3.1", "known_error": "In our tests on 28 metals, its plasma frequencies missed the measured ones by 13% in the median and were mostly too high, most of all in the magnets Fe and FeSn, at 1.7 and 2.6 times the measured."}, "notes": ["BoltzTraP2 interpolated the bands from 3240 irreducible k-points. The sums over the Fermi surface are at 300 K, without spin–orbit coupling. The plasma frequency is Drude's, unscreened. All electrons are taken to have one mean free path λ, which isn't calculated. Correlations that make electrons heavier are left out."], "structure": {"origin_choice": 2, "cell": {"a": 3.788, "c": 7.05}, "sites": [["Zr", "2c", 0.25, 0.25, 0.1295], ["Te", "2c", 0.25, 0.25, 0.6986]], "relaxed_in": "r²SCAN+rVV10", "starting_structure": "a calculated one from the Alexandria database"}, "values": {"plasma_frequency_eV": 2.34, "rms_fermi_velocity_1e5_m_per_s": 4.02, "resistivity_times_mean_free_path_1e-16_ohm_m2": 38.6, "lowest_plasma_frequency_eV": 1.52, "highest_plasma_frequency_eV": 2.66, "resistivity_times_mean_free_path_along_best_axis_1e-16_ohm_m2": 30.0, "resistivity_times_mean_free_path_along_worst_axis_1e-16_ohm_m2": 89.3}, "ground_state": {"method": "r²SCAN+rVV10", "program": "dft", "energy_above_hull_meV_per_atom": 54, "magnetic_order": "none"}, "notes_on_the_results": {"notes": ["The plasma frequency is 2.66 eV in the ab plane and 1.52 along c, with a root mean square of 2.34. On their own k-mesh, these sums have 0.33 states per eV and atom at the Fermi level.", "The resistivity times λ is 30.0 × 10⁻¹⁶ Ω m² in the ab plane and 89.3 along c, with a harmonic mean of 38.6.", "The remaining notes are on the crystal's structure and ground state.", "The crystal lies 54 meV per atom above another structure of this formula, a measured one (COD 1541211) in space group P-6m2."]}, "run_times": {"this_property": ["r²SCAN+rVV10 single point with band energies, 6 runs (4 atoms, 432 k-points): from 10 s (bands at 84 k-points) to 30 s (bands at 320 k-points) on 4 vCPUs (AMD EPYC), summing to 1.7 min.", "r²SCAN+rVV10 single point with band energies, 4 runs (4 atoms, 432 k-points): from 9 s (bands at 450 k-points) to 15 s (bands at 1,620 k-points) on 16 vCPUs (AMD EPYC), summing to 52 s.", "BoltzTraP2, band interpolation and Boltzmann transport, 4 runs (4 atoms, 4 bands): from 4 s (195 irreducible k-points) to 14 s (1,183 irreducible k-points) on 4 vCPUs (Intel Xeon), summing to 30 s.", "BoltzTraP2, band interpolation and Boltzmann transport (4 atoms, 4 bands, 3,240 irreducible k-points): 67 s on 32 vCPUs (AMD EPYC).", "Together these used 58 vCPU-minutes."]}}